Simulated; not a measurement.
{"formula": "NbB2", "space_group": "P6/mmm", "property": "core-level shift in X-ray photoemission", "of": {"line": "B 1s", "reference": "ZrB₂, in space group 191"}, "method": {"name": "r²SCAN without spin–orbit coupling, with a core electron lifted to the Fermi level on one atom in a supercell of 81 atoms, and the valence electrons relaxed (ΔSCF). Our own script subtracts the reference crystal's result", "program": "VASP 6.6.1", "known_error": "In our tests on 43 lines of metals it missed the measured shifts by 0.3 eV on average, and Pd's and Pt's in intermetallics were about 0.6 too high."}, "notes": ["A positive shift is a higher binding energy than the reference's. The initial-state part is from the level's depth in the ground state, and the screening part is positive where the hole is screened less well than in the reference. Satellites, vibrations and surfaces are left out.", "The level's depth is from the crystal's own cell, and the screening part from two runs of the supercell with the same settings, with the hole and without. There the hole's atom is a species of its own, and the others may have softer PAW files.", "The reference was calculated at its measured structure."], "values": {"binding_energy_from_the_fermi_level_eV": 188.68, "binding_energy_shift_eV": 0.78, "initial_state_part_eV": 0.9, "screening_part_eV": -0.12, "counted_from": "the Fermi level", "reference_counted_from": "the Fermi level"}, "structure": {"cell": {"a": 3.103, "c": 3.322}, "sites": [["Nb", "1a", 0, 0, 0], ["B", "2d", "1/3", "2/3", 0.5]], "relaxed_in": "r²SCAN", "starting_structure": "a calculated one from the Materials Project"}, "ground_state": {"method": "r²SCAN", "program": "our DFT code", "energy_above_hull_meV_per_atom": 2, "magnetic_order": "none"}, "run_times": {"this_property": ["VASP, r²SCAN ground state with its core levels, 2 runs (3 atoms): 28 s (8,820 k-points) and 29 s (8,379 k-points) on 16 vCPUs (AMD EPYC).", "VASP, r²SCAN ΔSCF core-level binding energy from a ground state and a core-hole run, 2 runs (81 atoms): 10 min (4×4×4 k-mesh) and 12 min (48 k-points) on 16 vCPUs (AMD EPYC).", "Together these used 6.3 vCPU-hours.", "Its runs, timed or not, include those on its reference."]}}